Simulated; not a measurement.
{"formula": "Ca5MnO6", "space_group": "C2/m", "property": "orbital make-up of the electronic states", "method": {"name": "r²SCAN+U (U = 1.7 eV on Mn), with Löwdin's projections of the states", "program": "our DFT code", "known_error": "In our tests on eleven compounds of Cr to Ni, VASP's U, which acts on other orbitals than our DFT code's, gave the d states 1 to 9 points more of the valence edge, in one made the lowest empty state another band's, and moved the d states' centre up by up to 0.4 eV and the anion's p down by up to 0.6 in the five where those were compared, while another choice of orbitals often changes a share by 10 to 60% of itself."}, "notes": ["Our DFT code projects the states on free atoms' orbitals, made orthogonal by Löwdin's method, and our own script averages over energy, so counts and shares are approximate.", "A shell's centre is the mean energy of the middle 80% of its filled states, over all its element's atoms, and its marks are the means around their 10% and 90% points. Its count includes its share of the bonds, so a formally empty shell has one too.", "What a shell has below the lowest energy that is counted, as in the 2s bands of N, O and F, is left out, so its count can be short.", "Energies are from the valence-band top, and states are counted down to −12 eV. A shell may have gaps between its marks, so its centre is a mean and needn't be a level. Weight in a distant band can pull a mark far out, and the centre too.", "The U lowers the filled states of the shell that it acts on and raises the empty ones, so these figures depend on its size.", "The shares of the highest filled and the lowest empty state are means over any states that are degenerate with them. Those within 0.3 eV can differ, since a flatter band nearby can outweigh that state.", "The rest of the states lies in shells that aren't named, such as most elements' outer s, or in no orbital, as between the atoms. Most metals' empty p shells aren't projected on, so their neighbours' counts and shares take in part of that weight.", "The empty d shell of Ca is projected on for the shares, and not for the counts.", "The d shell of Ca is wide enough to take in part of the neighbours' states, so its weight in the filled states can be too high.", "The remaining notes are on the crystal's structure and ground state.", "In our tests on oxides of divalent Mn or Ni, the gap in r²SCAN with a U was mostly too narrow, by up to 1.8 eV.", "r²SCAN+U can choose the wrong magnetic order, or give one to a crystal that really has none."], "caution": "The crystal's structure or ground state is in some doubt; see the notes after the results.", "structure": {"cell": {"a": 5.801, "b": 10.053, "c": 5.796, "beta": 109.44}, "sites": [["Ca", "2a", 0, 0, 0], ["Ca", "4g", 0, 0.3353, 0], ["Ca", "4h", 0, 0.167, 0.5], ["Mn", "2d", 0, 0.5, 0.5], ["O", "4i", 0.2557, 0, 0.745], ["O", "8j", 0.2459, 0.3367, 0.7474]], "relaxed_in": "r²SCAN+U (U = 1.7 eV on Mn)", "starting_structure": "a calculated one from the Alexandria database"}, "values": {"filled_shells": {"Mn 3d": {"electrons_per_atom": 5.2, "centre_eV": -2.46, "lower_mark_eV": -3.6, "upper_mark_eV": -0.2}, "O 2p": {"electrons_per_atom": 5.4, "centre_eV": -2.1, "lower_mark_eV": -3.3, "upper_mark_eV": -1.2}}, "shares_within_0.3_eV_of_the_valence_band_top_percent": {"O 2p": 54, "Mn 3d": 39, "Ca 3d": 4, "the rest": 3}, "shares_within_0.3_eV_of_the_conduction_band_bottom_percent": {"Ca 3d": 74, "Mn 3d": 22, "O 2p": 2, "the rest": 2}, "shares_of_the_highest_filled_state_percent": {"O 2p": 55, "Mn 3d": 39, "Ca 3d": 4, "the rest": 3}, "shares_of_the_lowest_empty_state_percent": {"Ca 3d": 79, "Mn 3d": 19, "O 2p": 1, "the rest": 2}}, "ground_state": {"method": "r²SCAN+U", "program": "our DFT code", "energy_above_hull_meV_per_atom": 15, "magnetic_order": "antiferromagnetic", "kind_of_order_is_decided_in_this_method": false}, "notes_on_the_results": {"notes": ["The remaining notes are on the crystal's structure and ground state.", "The magnetic order is undecided, since the lowest states are too close to rank with confidence.", "The gap depends on the order: in r²SCAN+U and on the same k-points, another state, with a net moment of 5.0 μB per formula unit, has a gap that is 0.36 eV narrower."]}, "run_times": {"this_property": ["Our DFT code, r²SCAN+U single point with density of states, 2 runs (24 atoms, 75 k-points, 605-point k-mesh for the density of states, spin-polarised): 2.7 to 2.8 min each on 16 vCPUs (Intel Xeon).", "Of these, the runs added for the analysis of the shells (methods run: r²SCAN+U) used 43 vCPU-minutes.", "Of these, the runs added for the analysis of the band edges (methods run: r²SCAN+U) used 45 vCPU-minutes.", "A calculation may also rest on runs that weren't added for it."]}}